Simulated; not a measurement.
{"formula": "LaPdSi3", "space_group": "I4mm", "property": "Bader charges", "method": {"name": "r²SCAN, with Bader's analysis of the density", "program": "our DFT code", "known_error": "In our tests on over 100 crystals, our DFT code's and VASP's mean charges of an element differed by 0.01 e in the median, and by about 0.3 e at most, in perchlorates, where our DFT code's match a calculation with all the electrons."}, "notes": ["Sites are numbered by element in the order of the structure's list, and are given only where an element's atoms differ by 0.05 e or more.", "A Bader charge is not an oxidation state: in a salt it's usually smaller, and in an alloy it also counts how the atoms share the space.", "Our own script averages the atoms' charges, and gives any maximum of the density on a bond between two like atoms of a non-metal or metalloid to those atoms.", "Electrons between the atoms, as in an electride, count as an atom's unless the density has a maximum there."], "structure": {"cell": {"a": 4.35, "c": 9.712}, "sites": [["La", "2a", 0, 0, 0], ["Pd", "2a", 0, 0, 0.3522], ["Si", "2a", 0, 0, 0.6046], ["Si", "4b", 0, 0.5, 0.2394]], "relaxed_in": "r²SCAN", "starting_structure": "a calculated one from the Open Quantum Materials Database"}, "values": {"mean_charges_e": {"La": 1.56, "Pd": -1.16, "Si": -0.13}, "charges_of_unlike_sites_e": {"Si1": -0.35, "Si2": -0.02}, "mean_basin_volumes_Å3": {"La": 20.8, "Pd": 20.5, "Si": 16.9}}, "ground_state": {"method": "r²SCAN", "program": "our DFT code", "energy_above_hull_meV_per_atom": 5, "magnetic_order": "none"}, "run_times": {"this_property": ["Our DFT code, r²SCAN single point with Bader charges (5 atoms, 972 k-points): 16 s on 4 vCPUs (AMD EPYC)."]}}